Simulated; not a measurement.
{"formula": "Cd(NH3)2S", "space_group": "C2/c", "property": "electric field gradients and quadrupole couplings", "method": {"name": "r²SCAN+rVV10", "program": "dft", "known_error": "In our tests on 74 crystals, 83 quadrupole couplings of various elements lay typically 10% from the measured ones, and within 25% four times in five, though small ones can be far off."}, "notes": ["The gradients are for atoms at rest. Vzz is the tensor's principal value of largest size. A coupling is the size of eQVzz/h, for the isotope's tabulated quadrupole moment Q (Stone, IAEA, INDC(NDS)-0833, 2021). A site's number counts its element's sites in the structure's order.", "Our tests had no ²H, and no ¹⁴N in a molecule. Where water or a CH₃, NH₃ or NH₄ group turns, a measured coupling is an average, and can be far smaller.", "The remaining notes are on the crystal's structure and ground state.", "The gap in r²SCAN+rVV10 is typically 20 to 30% too narrow, by our tests."], "caution": "Some of these results are doubtful; see the notes after them.", "values": {"sites": {"Cd": {"Vzz_1e21_V_per_m2": -11.7, "asymmetry": 0.13}, "N": {"Vzz_1e21_V_per_m2": -5.56, "asymmetry": 0.11, "Vzz_axis": "at 71° to the line to its nearest atom, an H", "isotope": "14N", "quadrupole_coupling_size_MHz": 2.75, "highest_NQR_line_MHz": 2.14}, "H1": {"Vzz_1e21_V_per_m2": 3.12, "asymmetry": 0.11, "isotope": "2H", "quadrupole_coupling_size_MHz": 0.216, "highest_NQR_line_MHz": 0.168}, "H2": {"Vzz_1e21_V_per_m2": 3.69, "asymmetry": 0.11, "isotope": "2H", "quadrupole_coupling_size_MHz": 0.255, "highest_NQR_line_MHz": 0.198}, "H3": {"Vzz_1e21_V_per_m2": 3.18, "asymmetry": 0.11, "isotope": "2H", "quadrupole_coupling_size_MHz": 0.22, "highest_NQR_line_MHz": 0.171}, "S": {"Vzz_1e21_V_per_m2": -5.68, "asymmetry": 0.84, "isotope": "33S", "quadrupole_coupling_size_MHz": 9.52, "highest_NQR_line_MHz": 5.29}}}, "structure": {"cell": {"a": 10.157, "b": 7.059, "c": 5.67, "beta": 81.79}, "sites": [["Cd", "4e", 0, 0.1641, 0.25], ["N", "8f", 0.1694, 0.387, 0.1828], ["H", "8f", 0.1269, 0.4818, 0.7152], ["H", "8f", 0.2031, 0.3841, 0.0058], ["H", "8f", 0.2476, 0.1253, 0.7343], ["S", "4e", 0, 0.8131, 0.25]], "relaxed_in": "r²SCAN+rVV10", "starting_structure": "a calculated one from the Alexandria database"}, "ground_state": {"method": "r²SCAN+rVV10", "program": "dft", "energy_above_hull_meV_per_atom": 38, "magnetic_order": "none"}, "notes_on_the_results": {"notes": ["Among the atoms of N, Vzz lies along 2 different directions.", "By Löwdin's projections, N's p orbital along the axis of Vzz holds 1.74 electrons, and the two across it 1.34 each on average. These counts move charge from anions to cations, so they compare only between sites with like neighbours, and to about 0.03 electron. In our tests such counts followed large changes of a gradient, but not always those of about 10%.", "Where the asymmetry is near 1, Vzz's sign and axis say little."]}, "run_times": {"this_property": ["r²SCAN+rVV10 single point with electric field gradients (20 atoms, 192 k-points): 12 s on 16 vCPUs (Intel Xeon).", "r²SCAN+rVV10 single point (20 atoms, 192 k-points): 11 s on 16 vCPUs (Intel Xeon).", "Together these used 6.1 vCPU-minutes."]}}